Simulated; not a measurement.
{"property": "adsorption energy", "adsorbate": "AlCl3", "adsorbate_name": "aluminium trichloride", "adsorbate_formula": "AlCl3", "surface": "bare Ir(111)", "series": ["Adsorption of the methylaluminium chlorides on bare Ir(111), changing the number of Cl", "Adsorption of compounds of Al on bare Ir(111), changing the ligands", "Adsorption of the compounds MCl3 on bare Ir(111), changing the central atom M", "Adsorption of AlCl3 on the close-packed faces of bare metals, changing the metal"], "definition": "The energy of the slab with one adsorbate, less those of the relaxed clean slab and the free adsorbate, so that a negative one means binding. It has no zero-point, thermal or spin–orbit term.", "method": "Plane-wave PAW DFT, with a dipole correction and Gaussian smearing of 0.2 eV, extrapolated to none. r²SCAN+rVV10 relaxed the slabs at a cutoff of 570 eV with a shifted 2×2 mesh, and their energies are single points with a shifted 3×3 mesh. rev-vdW-DF2 and vdW-DF2 each relaxed the lowest structure and its references again, with no search of its own (so a looser form may be lower in it) and with the slab scaled to its own lattice, at 510 eV (570 for vdW-DF2). The free adsorbate is in a box, at Γ with 0.01 eV of smearing. The DFT code's cutoffs are the middle of a smooth edge, and its single points have its search for lower electronic states. The slab's runs have no spin.", "slab": "The slab was cut from the bulk crystal, with 4 atomic layers. The lowest 2 are held at the bulk's places. Its cell has 64 Ir, and one adsorbate on one side, which is 0.98 per nm².", "search": "The learned potential PET-MAD with D3 and another learned potential proposed poses from 208 starts and 48 further moves. DFT took a few steps in 10 trials, and went on to relax 4. The search was for the whole molecule, and didn't look for its reactions, whose products may lie much lower. Starts were put in contact, so a barrier may lie between the gas and a structure here.", "known_errors": "Against 16 measured energies of NH₃ and small organic molecules on Cu, Ag, Au and Pt, r²SCAN+rVV10 failed our check. It missed them by 0.22 eV on average (31% of their mean), always binding too strongly, and changes between like cases by 0.22 eV (42%). The other methods' errors in the energies were 11% in rev-vdW-DF2, 34% in vdW-DF2 and 55% in RPBE (4 cases). None of those adsorbates had Al or Cl. Against the RPA on its own structures, on Cu, Ru, Mo and TiN, r²SCAN+rVV10 bound molecules more strongly by 0.42 eV on average (44%, in 38 cases), and atoms and radicals by 0.45 eV (12%, in 17). rev-vdW-DF2 did so by 21% and 13%. In 70 random cases, two searches that were at least as thorough as this one differed by over 0.05 eV in five (by up to 1.2 eV, or about 50%), and in a sixth only one of them found a minimum with the molecule whole. So a lower structure is missed in a few per cent or more. In 25 cases, 1.3 to 2 times the area moved the energy by 0.02 eV on average (1%), and 0.19 at most. On ten metallic faces two more held layers moved CO's and O's energies by 0.06 eV on average (2%), and by 0.13 at most. ", "notes": ["The energies count from a single molecule, but its vapour can be largely dimers or larger clusters, from which it would bind less strongly."], "adsorption_energy_eV": {"r²SCAN+rVV10": -2.26, "rev-vdW-DF2": -1.95, "vdW-DF2": -1.2}, "the_same_from_half_of_Al2Cl6_eV": {"r²SCAN+rVV10": -1.55, "rev-vdW-DF2": -1.32}, "log10_of_the_desorption_rate_per_s": {"about": "Only an estimate, which takes the binding energy for the barrier. Its prefactor of 1e16 per second is assumed, and could be off by two or three powers of ten. Each 0.1 eV of error in the energy is about another, and r²SCAN+rVV10 mostly binds too strongly, so the true rate is probably higher, and may lie outside the range. A reaction may come first.", "150 °C": {"r²SCAN+rVV10": -11, "range_over_the_functionals": [-11, 2]}, "300 °C": {"r²SCAN+rVV10": -4, "range_over_the_functionals": [-4, 5]}}, "in_r²SCAN+rVV10": {"geometry": {"about": "A bond here is a distance within 0.4 Å of the sum of two covalent radii, or 0.3 Å with H.", "binding": "Its Al is bonded to 1 Ir of the surface; 2 of its Cl are each bonded to 1 Ir of the surface.", "bonds_to_the_surface": {"adsorbate Al (which had bonds to 3 Cl) to surface Ir": {"ang": [2.43], "bond_index_ICOBI": [0.56]}, "adsorbate Cl (which had bonds to 1 Al) to surface Ir": {"ang": [2.46, 2.46], "bond_index_ICOBI": [0.31, 0.31]}}, "height_of_its_lowest_Al_over_the_outermost_Ir_ang": 2.32, "its_most_changed_bonds_free_and_adsorbed_ang": {"Al–Cl": [[2.066, 2.246], [2.066, 2.246], [2.066, 2.097]]}, "angles_free_and_adsorbed_deg": {"at its bonded Al": [[120.0, 120.0, 120.0], [96.0, 109.9, 110.1]]}, "largest_move_in_the_slab_but_for_H_ang": {"Ir": 0.09}, "shortest_distance_to_its_periodic_images_ang": 7.51}, "parts_of_the_energy_eV": {"straining_the_slab": 0.16, "straining_the_adsorbate": 1.58, "joining_the_two_in_those_shapes": -4.0}, "rVV10's_term_within_the_whole_eV": -0.57, "bader_charges_e": {"net_on_the_adsorbate's_atoms": 0.28, "at_its_closest_bonds_before_and_after": {"adsorbate Al (which had bonds to 3 Cl)": [2.44, 2.38], "adsorbate Cl (which had bonds to 1 Al)": [-0.81, -0.64], "surface Ir": [-0.07, -0.69]}}, "dipole_of_the_free_adsorbate_debye": 0.0, "work_function_clean_and_covered_eV": [5.63, 5.92], "d_band_centre_of_the_clean_site_from_the_fermi_level_eV": {"Ir": -2.32}, "vibrations": {"about": "Harmonic and unscaled. The slab is fixed but for atoms bonded to the adsorbate (unless 6.5 or more times as heavy as their partner), so some modes are partly the slab's. The zero-point change is with all of it fixed. The adsorbed list has only modes with over 12% of their kinetic energy on the adsorbate. Modes against the surface are rough, and those under 100 cm⁻¹ aren't listed.", "free_per_cm": [626, 624, 385, 200, 146, 145], "adsorbed_per_cm": [540, 367, 365, 249, 216, 208, 145, 141, 136, 131, 123, 117, 115], "change_of_zero_point_energy_on_adsorption_eV": 0.02}, "other_relaxed_structures": [{"binding": "Its Al is bonded to 3 Ir of the surface; 2 of its Cl are each bonded to 1 Ir of the surface.", "closest_bonds": ["adsorbate Al (which had bonds to 3 Cl) to surface Ir, 2.53 Å", "adsorbate Cl (which had bonds to 1 Al) to surface Ir, 2.50 Å"], "energy_from_the_same_zero_eV": -1.73}, {"binding": "It is split into AlCl2 (bonded to the surface's Ir) and Cl (bonded to the surface's Ir). Within the adsorbate 1 Al–Cl bond opened.", "energy_from_the_same_zero_eV": -2.07}], "structure": {"about": "In Å, from the slab's nearest atom, with z along the outward normal.", "cell_ang": [[10.844, 0.0, 0.0], [-5.422, 9.391, 0.0], [0.0, 0.0, 28.0]], "adsorbate": ["Al 0.01 -0.85 2.28", "Cl 0.02 0.45 3.93", "Cl 1.67 -2.35 2.48", "Cl -1.67 -2.33 2.48"], "nearest_atoms_of_the_slab": ["Ir 0.00 0.00 0.00", "Ir -1.39 -2.41 0.03", "Ir 1.40 -2.41 0.03", "Ir -4.09 -2.39 -0.06", "Ir 4.09 -2.39 -0.06", "Ir -2.73 -0.01 -0.05", "Ir 2.73 -0.01 -0.06", "Ir 2.73 -4.76 -0.05", "Ir -2.72 -4.76 -0.05", "Ir 0.00 -4.77 -0.05"]}}, "as_the_other_functionals_relaxed_it": {"rev-vdW-DF2": {"lattice_longer_by_percent": 0.6, "bond_from_its_Al_to_Ir_ang": 2.45}, "vdW-DF2": {"lattice_longer_by_percent": 4.0, "bond_from_its_Al_to_Ir_ang": 2.5}}, "orbital_levels_from_the_vacuum_eV": {"about": "An empty level within 1.2 eV of the vacuum is left out.", "r²SCAN+rVV10": {"free_adsorbate": {"highest_filled": -8.32, "lowest_empty": -1.8}}}, "runs_below": "They are those on the slab with its adsorbate, and any that ran out of memory. The references' had like inputs, and are left out with their warnings. The first steps were stopped after six on purpose, which the DFT code can call a failure.", "run_times": ["relaxations with a learned potential, and not DFT (68 atoms): 18 s on one shared H100.", "search for poses with the learned potential PET-MAD-S 1.6.0 and D3 (68 atoms): 500 s on 16 vCPUs (AMD EPYC).", "r²SCAN+rVV10 first steps from several poses in the DFT code, 3 runs (68 atoms): 359 to 985 s each on 8 vCPUs (AMD EPYC, Intel Xeon).", "r²SCAN+rVV10 relaxation (68 atoms): 238 s on 8 vCPUs (AMD EPYC).", "r²SCAN+rVV10 forces at displaced structures, for vibrations, in the DFT code (68 atoms): 2,866 s on 8 vCPUs (AMD EPYC).", "r²SCAN+rVV10 single point, 4 runs (68 atoms): 374 to 899 s each on 8 vCPUs (AMD EPYC).", "rev-vdW-DF2 relaxation (68 atoms): 144 s on 8 vCPUs (AMD EPYC).", "rev-vdW-DF2 single point (68 atoms): 107 s on 8 vCPUs (AMD EPYC).", "vdW-DF2 relaxation (68 atoms): 262 s on 8 vCPUs (Intel Xeon).", "vdW-DF2 single point (68 atoms): 127 s on 8 vCPUs (AMD EPYC)."]}